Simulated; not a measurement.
{"formula": "RbLiTcBr6", "space_group": "P-31c", "property": "magnetic ordering temperature, exchange couplings and magnons", "method": {"name": "r²SCAN+rVV10 fit to collinear orders' energies, with a classical Monte Carlo", "program": "The DFT code and UppASD 6.0.2", "known_error": "On insulators in our tests, it came within a quarter of the measured ordering temperature for 8 of 17, and was mostly too high."}, "notes": ["These values belong to the calculated collinear order, which may well not be the real one, and another order would have others.", "The couplings are from the energies of collinear orders, with the relaxed crystal held. 9 runs were made, in cells of up to 36 atoms. The k-meshes have 8 to 32 points.", "The model leaves out anisotropy, which can hold a collinear order against a small gain.", "The Curie–Weiss temperature is much rougher than an ordering temperature, and can have the wrong sign where couplings compete.", "A coupling's neighbours are the number of such pairs that an atom of its first site has, on average.", "With the same couplings, quantum spins S would have mean-field and Curie–Weiss temperatures (S + 1)/S times as large as these classical ones.", "The remaining notes are on the crystal's structure and ground state.", "Without a U, the gap in r²SCAN+rVV10 of a compound with moments on an open d shell can be several times too narrow.", "r²SCAN+rVV10 can choose the wrong magnetic order, or give one to a crystal that really has none."], "caution": "Some of these results are doubtful; see the notes after them.", "structure": {"cell": {"a": 6.733, "c": 15.089}, "sites": [["Rb", "2b", 0, 0, 0], ["Li", "2c", "1/3", "2/3", 0.25], ["Tc", "2d", "2/3", "1/3", 0.25], ["Br", "12i", 0.0184, 0.3729, 0.6531]], "relaxed_in": "r²SCAN+rVV10", "starting_structure": "a calculated one from the Alexandria database"}, "values": {"neel_temperature_K": null, "mean_field_temperature_K": null, "curie_weiss_temperature_K": -19, "model_keeps_the_order": false, "magnon_bandwidth_meV": null, "mean_spins_with_what_they_induce_μB": {"Tc": 3.0}, "chief_couplings": [{"pair": "Tc–Tc", "distance_Å": 6.73, "neighbours": 6, "spins": "67% opposed", "J_meV": -0.75}, {"pair": "Tc–Tc", "distance_Å": 8.49, "neighbours": 6, "spins": "67% opposed", "J_meV": -0.08}]}, "ground_state": {"method": "r²SCAN+rVV10", "program": "dft", "energy_above_hull_meV_per_atom": 70, "magnetic_order": "antiferromagnetic"}, "notes_on_the_results": {"notes": ["They are fitted to E = −Σ J e·e over pairs of unit vectors, so a positive J favours parallel spins. There are 2 couplings, out to 8.5 Å, which take in those of longer bonds. The fit misses the energies by 0.04 meV per spin, where those energies span 3.3 meV per spin. So large a misfit could hide weak couplings that matter, so the results are rough.", "All of one atom's couplings add up to: Tc +1.66 meV. In such a sum each counts as positive where it favours this order. In the model, parallel spins lie 3.3 meV per spin above this order, with the structure held.", "Cooled in UppASD, the model ends in a spiral or canted state, 0.31 meV per spin below this order. That gain is 26.9% of the cooled state's energy. In that state the Tc–Tc pairs at 6.73 Å that are parallel in this order have a mean cosine of −0.38, and the Tc–Tc pairs at 6.73 Å that are opposed in this order have a mean cosine of −0.56.", "In a classical Monte Carlo (UppASD) the cooled state orders at 2.6 K, against 8.8 K in mean field. Since that state isn't the collinear order that was calculated, neither of its temperatures is given as a value. In one direction its order has next to no stiffness, since its layers or chains are hardly coupled or since couplings cancel, and a lone layer or chain of such spins never quite orders. So the Monte Carlo's figure is only an estimate: the temperature at which the order spreads across the finite sample that was simulated, or across one of its layers. Whether and where the real crystal orders would depend on its anisotropy and on quantum fluctuations, which are left out."]}, "run_times": {"this_property": ["r²SCAN+rVV10 single point, 9 runs (spin-polarised): from 10 s (18 atoms, 32 k-points) to 32 s (36 atoms, 16 k-points) on 16 vCPUs (Intel Xeon), summing to 3.2 min.", "UppASD, classical Heisenberg Monte Carlo temperature scan with the model's ground state (4 spins and 24 couplings per cell, supercells of some thousands of spins): 35 s on 16 vCPUs (AMD EPYC).", "Together these used 61 vCPU-minutes."]}}